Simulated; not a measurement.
{"formula": "SrCaCuSb2", "space_group": "Cmc2_1", "property": "Bader charges", "method": {"name": "r²SCAN+rVV10, with Bader's analysis of the density", "program": "our DFT code", "known_error": "In our tests on over 100 crystals, our DFT code's and VASP's mean charges of an element differed by 0.01 e in the median, and by about 0.3 e at most, in perchlorates, where our DFT code's match a calculation with all the electrons."}, "notes": ["Sites are numbered by element in the order of the structure's list, and are given only where an element's atoms differ by 0.05 e or more.", "A Bader charge is not an oxidation state: in a salt it's usually smaller, and in an alloy it also counts how the atoms share the space.", "Our own script averages the atoms' charges, and gives any maximum of the density on a bond between two like atoms of a non-metal or metalloid to those atoms.", "Electrons between the atoms, as in an electride, count as an atom's unless the density has a maximum there.", "The values leave out spin–orbit coupling."], "values": {"mean_charges_e": {"Sr": 1.41, "Ca": 1.35, "Cu": -0.14, "Sb": -1.31}, "charges_of_unlike_sites_e": {"Sb1": -1.34, "Sb2": -1.28}, "mean_basin_volumes_Å3": {"Sr": 21.8, "Ca": 13.9, "Cu": 18.2, "Sb": 43.4}}, "structure": {"cell": {"a": 4.583, "b": 17.228, "c": 7.131}, "sites": [["Sr", "4a", 0, 0.2074, 0], ["Ca", "4a", 0, 0.0135, 0.2642], ["Cu", "4a", 0, 0.4142, 0.1109], ["Sb", "4a", 0, 0.1559, 0.5301], ["Sb", "4a", 0, 0.436, 0.4869]], "relaxed_in": "r²SCAN+rVV10", "starting_structure": "a calculated one from the Open Quantum Materials Database"}, "ground_state": {"method": "r²SCAN+rVV10", "program": "our DFT code", "energy_above_hull_meV_per_atom": 87, "magnetic_order": "none"}, "run_times": {"this_property": ["Our DFT code, r²SCAN+rVV10 single point with Bader charges (10 atoms, 360 k-points): 23 s on 16 vCPUs (AMD EPYC)."]}}